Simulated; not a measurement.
{"formula": "Tl2HgUCl6", "space_group": "P1", "property": "effective masses", "method": {"name": "r²SCAN+U without spin–orbit coupling or phonons, as the bare bands' conductivity masses, averaged over each edge's carriers at 300 K", "program": "The DFT code and BoltzTraP2 26.3.1"}, "notes": ["A carrier's mass is the harmonic mean over directions.", "The distance to the next band is the least at one k-point, among the states within 0.1 eV of the edge.", "A density-of-states mass is that of one band with both spins which would hold as many carriers.", "The moments are held in their order, which a real crystal may have lost at 300 K. Another order, even of nearly the same energy, can halve or double a heavy mass.", "Values are capped at 50 mₑ. A heavier mass is only rough, and the interpolation's noise can make it far too light.", "These masses can depend strongly on the U, and with the same U two codes differed by a quarter in one of our tests. Real carriers in such a crystal may hop as small polarons, which are left out.", "In reality an actinide's 5f bands are much changed by spin–orbit coupling and by correlation, which are left out, so the figures for any edge that is made of them are only a rough guide.", "Coordinates of k are in the reciprocal axes of the conventional cell.", "The remaining notes are on the crystal's structure and ground state.", "The ground state's moments on uranium are the spins alone, without the orbital moments that spin–orbit coupling brings. The real moments on uranium, and their order, may be quite different, or they may vanish.", "An order of f orbitals can distort a crystal far more here than it really does.", "In our tests on UO₂, CeO₂ and CeF₃, the gap in r²SCAN+U was about 1 to 3 eV too narrow (against the measured gaps in Chen and Kaltsoyannis, J. Phys. Chem. C 126, 11426, 2022; Lukens et al., Chemical Science, 2023; and Itoh et al., Journal of Luminescence, 2009).", "With spin–orbit coupling a gap in r²SCAN+U is usually too narrow, so it needn't be nearer the real one than the gap without.", "r²SCAN+U can choose the wrong magnetic order, or give one to a crystal that really has none."], "caution": "Some of these results are doubtful; see the notes after them.", "values": {"electron_mass_mₑ": "over 50", "electron_masses_by_direction_mₑ": {"at 17° from [1−11]": "over 50", "at 25° from [11−1]": "over 50", "at 17° from [1−1−1]": "over 50"}, "electron_density_of_states_mass_mₑ": 16, "effective_density_of_conduction_states_at_300_K_per_cm3": 1.6e+21, "conduction_bottom_at": "zone-boundary point k = (0.5, 0.5, 0)", "distance_to_the_next_conduction_band_of_its_spin_eV": 0.46, "distance_to_the_conduction_bottom_of_the_other_spin_eV": 1.0, "hole_mass_mₑ": 16, "hole_masses_by_direction_mₑ": {"at 22° from [11−1]": 10, "at 15° from [1−1−1]": 19, "at 8° from [101]": 26}, "hole_density_of_states_mass_mₑ": 9.5, "effective_density_of_valence_states_at_300_K_per_cm3": 7.3e+20, "valence_top_at": "near k = (0.22, 0.16, 0.07)", "distance_to_the_next_valence_band_of_its_spin_eV": 0.01, "distance_to_the_valence_top_of_the_other_spin_eV": 0.37}, "structure": {"cell": {"a": 7.297, "b": 7.462, "c": 8.415, "alpha": 67.25, "beta": 67.31, "gamma": 68.4}, "sites": [["Tl", "1a", 0, 0, 0], ["Tl", "1a", 0.4014, 0.4424, 0.5947], ["Hg", "1a", 0.155, 0.1486, 0.5293], ["U", "1a", 0.6363, 0.6237, 0.0425], ["Cl", "1a", 0.0224, 0.6496, 0.8674], ["Cl", "1a", 0.2489, 0.6192, 0.2315], ["Cl", "1a", 0.4995, 0.9697, 0.8246], ["Cl", "1a", 0.6268, 0.8039, 0.2601], ["Cl", "1a", 0.6657, 0.4213, 0.8351], ["Cl", "1a", 0.7586, 0.2801, 0.2729]], "relaxed_in": "r²SCAN+U (U = 1 eV on uranium)", "starting_structure": "a calculated one from the Alexandria database"}, "ground_state": {"method": "r²SCAN+U", "program": "dft", "energy_above_hull_meV_per_atom": 54, "magnetic_order": "ferromagnetic", "kind_of_order_is_decided_in_this_method": false}, "notes_on_the_results": {"notes": ["Electrons, whose edge lies at the zone-boundary point k = (0.5, 0.5, 0): 160 mₑ at 17° from [1−11], 230 at 25° from [11−1] and 510 at 17° from [1−1−1], with a harmonic mean of 240. Their density-of-states mass, that of one band with both spins which would hold as many carriers as all their valleys do, is 15.8 mₑ. At the edge's own wavevector, the next band of its spin lies 0.47 eV higher. Among the states within 0.1 eV of the edge, that vertical distance falls to about 0.46 eV. The other spin's edge lies about 1.00 eV higher.", "HSE06 puts the valence top at zone-boundary point k = (0.5, 0, 0), so the holes' masses may differ from these.", "The gap of these bands, 1.72 eV, is well under HSE06's, 2.95, so their edges may be other states than the real ones, or have other shapes.", "The remaining notes are on the crystal's structure and ground state.", "The crystal's relaxation moved far from the starting structure.", "The crystal's relaxation began in space group R3 with 10 atoms in the primitive cell, and didn't keep that symmetry.", "The magnetic order is undecided, since the lowest states are too close to rank with confidence. The spins lie 7.3 Å or more apart and hardly couple, so they would be paramagnetic at all but the lowest temperatures."], "on_the_method": {"known_error": "We have no test on magnets or on bands as narrow as its electrons' and holes', whose masses depend strongly on the functional and the U, and whose real carriers often hop as small polarons."}}, "run_times": {"this_property": ["r²SCAN+U single point with band energies, 5 runs (10 atoms, 5×5×5 k-mesh, spin-polarised): from 1.8 min (bands at 76 k-points) to 6.0 min (bands at 320 k-points) on 16 vCPUs (Intel Xeon), summing to 19 min.", "BoltzTraP2, band interpolation and Boltzmann transport (10 atoms, 7 bands, 345 irreducible k-points): 4 s on 4 vCPUs (AMD EPYC).", "Together these used 5.2 vCPU-hours."]}}